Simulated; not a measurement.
{"formula": "LaInWO6", "space_group": "P-31c", "property": "band gap", "method": {"name": "HSE06, without phonons or spin–orbit coupling, but for the values that name the coupling", "program": "dft"}, "notes": ["HSE06's band edges were sought on its k-mesh, at points where the ground state's bands lie at or near their edges, and where its own levels pointed to a narrower gap. So a place that symmetry doesn't fix is usually taken from those bands, and is only rough.", "The change that spin–orbit coupling makes to the gap is from HSE06 made self-consistent with it.", "Coordinates of k are in the reciprocal axes of the conventional cell."], "structure": {"cell": {"a": 5.408, "c": 10.158}, "sites": [["La", "2b", 0, 0, 0], ["In", "2c", "1/3", "2/3", 0.25], ["W", "2d", "2/3", "1/3", 0.25], ["O", "12i", 0.0318, 0.3835, 0.6419]], "relaxed_in": "r²SCAN", "starting_structure": "a calculated one from the Alexandria database"}, "values": {"band_gap_eV": 4.15, "gap_type": "indirect", "valence_top_at": "near k = (0.34, 0.31, 0.48)", "conduction_bottom_at": "Γ", "least_direct_gap_eV": 4.22, "least_direct_gap_at": "Γ", "band_gap_with_spin_orbit_eV": 4.11, "least_direct_gap_with_spin_orbit_eV": 4.16}, "ground_state": {"method": "r²SCAN", "program": "dft", "energy_above_hull_meV_per_atom": 97, "band_gap_eV": 3.14, "band_gap_with_spin_orbit_eV": 3.09, "magnetic_order": "none"}, "notes_on_the_results": {"on_the_method": {"known_error": "In our tests on 35 oxides of early transition metals to which it gave over 4 eV, HSE06's gap was always wider than the measured one, mostly an edge of absorption, by 1.0 eV on average."}}, "run_times": {"this_property": ["HSE06 single point with band energies, 2 runs (18 atoms, bands at 1 k-point): 13 s (18 k-points) and 25 s (32 k-points) on 16 vCPUs (AMD EPYC).", "HSE06+SOC single point with band energies (18 atoms, 18 k-points, bands at 1 k-point): 2.2 min on 16 vCPUs (AMD EPYC).", "Together these used 46 vCPU-minutes."]}}